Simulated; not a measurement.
{"formula": "BaAgIn3", "space_group": "I4mm", "property": "orbital make-up of the electronic states", "method": {"name": "r²SCAN, with Löwdin's projections of the states", "program": "our DFT code", "known_error": "In our tests on 61 crystals, our DFT code and VASP agreed within 0.05 eV on a centre and 1 point on a share nine times in ten, but another choice of orbitals often changes a share by 10 to 60% of itself, and typically moves a centre by 0.1 eV, or by 0.3 for an early metal's d and 0.7 for a metal's p."}, "notes": ["Our DFT code projects the states on free atoms' orbitals, made orthogonal by Löwdin's method, and our own script averages over energy, so counts and shares are approximate.", "A shell's centre is the mean energy of the middle 80% of its filled states, over all its element's atoms, and its marks are the means around their 10% and 90% points. Its count includes its share of the bonds, so a formally empty shell has one too.", "Energies are from the Fermi level, and states are counted down to −12 eV, or −17 for Ba 5p, In 5s and In 5p. A shell may have gaps between its marks, so its centre is a mean and needn't be a level. Weight in a distant band can pull a mark far out, and the centre too.", "Densities of states are of both spins, and are converged to about 5%, except beside narrow peaks and in dips. Those at the Fermi level are averaged over about 0.1 eV, so beside a steep edge they take in its tail.", "The rest of the states lies in shells that aren't named, such as most elements' outer s, or in no orbital, as between the atoms. Most metals' empty p shells aren't projected on, so their neighbours' counts and shares take in part of that weight.", "The empty d shell of Ba is projected on for the shares, and not for the counts.", "The d shell of Ba is wide enough to take in part of the neighbours' states, so its weight at the Fermi level can be too high.", "These states are calculated without spin–orbit coupling, which would split Ba 5p and In 5p."], "values": {"filled_shells": {"Ba 5p": {"electrons_per_atom": 6.0, "centre_eV": -13.84, "lower_mark_eV": -13.9, "upper_mark_eV": -13.6}, "Ag 4d": {"electrons_per_atom": 9.8, "centre_eV": -5.05, "lower_mark_eV": -5.6, "upper_mark_eV": -4.3}, "In 5s": {"electrons_per_atom": 1.3, "centre_eV": -5.28, "lower_mark_eV": -8.0, "upper_mark_eV": -1.7}, "In 5p": {"electrons_per_atom": 2.3, "centre_eV": -2.48, "lower_mark_eV": -7.0, "upper_mark_eV": -0.4}}, "states_at_the_fermi_level_per_eV_per_atom": 0.4, "mean_states_per_eV_per_atom_in_ranges_from_the_fermi_level": {"−1.5 to 0 eV": 0.52, "−0.3 to 0 eV": 0.43, "0 to 0.3 eV": 0.38, "0 to 1.5 eV": 0.31}, "shares_at_the_fermi_level_percent": {"In 5p": 57, "Ba 5d": 23, "In 5s": 10, "Ag 4d": 3, "the rest": 7}, "states_at_the_fermi_level_per_eV_per_atom_of_its_element": {"Ba 5d": 0.46, "Ag 4d": 0.055, "In 5s": 0.068, "In 5p": 0.38}}, "structure": {"cell": {"a": 4.81, "c": 12.221}, "sites": [["Ba", "2a", 0, 0, 0], ["Ag", "2a", 0, 0, 0.3822], ["In", "2a", 0, 0, 0.6091], ["In", "4b", 0, 0.5, 0.257]], "relaxed_in": "r²SCAN", "starting_structure": "a calculated one from the Open Quantum Materials Database"}, "ground_state": {"method": "r²SCAN", "program": "our DFT code", "energy_above_hull_meV_per_atom": 0, "magnetic_order": "none"}, "notes_on_the_results": {"notes": ["Within 1.5 eV of the Fermi level the density of states, per eV and atom and averaged over about 0.1 eV, is highest (0.72) at −1.05 eV. It stays above half of that from −1.33 to +0.23 eV. Within 1.5 eV of the Fermi level it is lowest (0.17) at +1.25 eV."]}, "run_times": {"this_property": ["Our DFT code, r²SCAN single point with density of states, 2 runs (5 atoms, 8×8×8 k-mesh, 15×15×15 k-mesh for the density of states): 72 to 73 s each on 4 vCPUs (AMD EPYC).", "Of these, the runs added for the analysis of the shells (methods run: r²SCAN) used 4.8 vCPU-minutes.", "Of these, the runs added for the analysis of the Fermi level (methods run: r²SCAN) used 4.9 vCPU-minutes.", "A calculation may also rest on runs that weren't added for it."]}}